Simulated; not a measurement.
{"what": "The passage of one Ta atom through monolayer 1H-WSe₂ with two neighbouring Se vacancies in the upper face.", "series": ["Metals through monolayer 1H-WSe₂ with two neighbouring Se vacancies in the upper face (the metal changes)", "Ta through openings in monolayer 1H-WSe₂ (the opening changes)"], "method": "Plane-wave PAW DFT in our DFT code, with a smooth cutoff about 450 eV, Gaussian smearing of 0.01 eV, a dipole correction and a search for lower electronic states at each minimum and top. Structures, and every value that names no other method, are from r²SCAN+rVV10 on Γ alone, at its own lattice constant. The values of HSE06+rVV10, rev-vdW-DF2, RPBE are single points at those structures, and not their own minima or saddles. HSE06's rVV10 has our DFT code's own fitted damping. RPBE has no dispersion. Each value under energies includes the change that r²SCAN+rVV10 gave on a Γ-centred 3×3 k-mesh. The periodic cell is neutral, with one guest, and the sheet free-standing, with no substrate, metal film or field. Energies are static, with no zero-point or thermal terms, and with collinear spin and no spin–orbit coupling.", "search": "The learned potential PET-MAD-S 1.6 proposed the structures: it dropped the atom on up to ten spots of each face (or of one, where they're alike) and put it at 16 random places in the sheet, all within 2.3 Å of the defect's middle, and relaxed 14 ways through, of which 1 had its minima relaxed in DFT. The minima and tops given here were then relaxed in r²SCAN+rVV10, with every atom free and the cell fixed, the tops by a climbing elastic band. The atom was also dropped into the widest channel, and straight over the potential's best landing, in r²SCAN+rVV10 itself. The path is the lowest over all those hops, which may be joined through copies by symmetry. Hops that looked far lower than the highest weren't climbed. No path was tried on which the atom stays behind in place of one of the sheet's, so a lower route may exist.", "lab_check": "The barriers are unchecked, as we found no measured one for a metal's passage through a known opening. Against related measurements, mostly on supported sheets or bulk crystals, r²SCAN+rVV10 missed two of our marks. Taking a top under the free atom's energy plus 0.3 eV as passable, it gave 4 of 5 reported outcomes (3 of them inferred with DFT's help), but not the only one that was blocked, Au at bilayer silica. For K on graphene it gave a binding 46% (0.46 eV) stronger, and a height just over 7% lower, than those on graphite, against marks of 25% and 7%. It met our marks on 6 bond lengths in graphene's holes (1.2% off on average; 4 are EXAFS fits of N-doped carbon powders) and on adatoms' sites and magnetism (5 of 6 right, but not Co's site).", "known_errors": "The search can miss a lower path or minimum. A second one, with other random starts and twice the effort, moved 5 of 58 random cases' barriers by over 0.1 eV: one down by 0.4 eV (53%), and four up by 8 to 14%. Another learned potential led DFT to a barrier over 0.1 eV lower in 2 of 27 (by 4 to 5%), and to such a deeper minimum in 1 of 28 (by 7% of its binding). Cells about twice as large moved 10 barriers by 0.05 eV on average (1.5% of their mean, but 45% of the smallest), and their binding energies by up to 7%, though the cases that depend most on the k-mesh weren't among them. In 4 cases VASP, on the same structures, differed by up to 0.02 eV in the barrier (at most 8%) and up to 0.13 eV in the binding energy (29% of that one).", "definitions": "A minimum counts if the guest has pulled none of the sheet's atoms from its place and lies within 3.1 Å of the defect's axis, or else only where no other was found. A landing is the lowest such one that an atom dropped from that side relaxed into, which can lie within the sheet, or at which the proposed paths stopped at over 2.2 Å from the middle on that side, if the way from there has the same top. A barrier is the path's top over that landing, so it leaves out the energy to get away again afterwards. The binding energy is the free atom's and the empty sheet's, less that of the deepest minimum that counts, which needn't lie on the path. A height is over the sheet's middle plane, as that lies about the atom. The solid metal is bcc Ta.", "empty_sheet": {"cell": "W27Se52", "unstrained_lattice_constant_A": 3.299, "faces_are_alike": false, "widest_straight_channel_radius_to_the_nuclei_A": 1.67, "cell_moment_muB": {"r²SCAN+rVV10": 0.0, "HSE06+rVV10": 0.0, "rev-vdW-DF2": 0.0, "RPBE": 0.0}, "highest_filled_and_lowest_empty_level_from_the_upper_vacuum_eV": {"r²SCAN+rVV10": [-5.39, -4.25], "HSE06+rVV10": [-5.62, -4.1]}, "about": "This is the lowest form that was found from starts near the plain cut. One whose atoms have hopped to other sites could be lower.", "largest_move_as_the_opening_relaxed_A": 0.35}, "free_atom_moment_muB": {"r²SCAN+rVV10": 3.0, "HSE06+rVV10": 3.0, "rev-vdW-DF2": 3.0, "RPBE": 3.0}, "outcome": "On the way from below the atom meets a trap, out of which it has to climb about 2.0 eV in r²SCAN+rVV10, more than the barrier from that side. A negative barrier means that those single points put the top's structure under the landing's, so that they show no barrier at that structure. In r²SCAN+rVV10 the cell's moment is 1 μB at the upper landing and 3 at the top, so the barrier assumes that the spin changes freely on the way.", "energies": {"barrier_from_above_eV": {"r²SCAN+rVV10": 4.76, "HSE06+rVV10": 5.0, "rev-vdW-DF2": 4.77, "RPBE": 4.49}, "barrier_from_below_eV": {"r²SCAN+rVV10": 0.08, "HSE06+rVV10": 0.13, "rev-vdW-DF2": -0.06, "RPBE": 0.01}, "binding_energy_eV": {"r²SCAN+rVV10": 6.95, "HSE06+rVV10": 7.05, "rev-vdW-DF2": 6.87, "RPBE": 5.92}, "top_over_the_free_atom_eV": {"r²SCAN+rVV10": -2.19, "HSE06+rVV10": -2.05, "rev-vdW-DF2": -2.1, "RPBE": -1.44}, "deepest_minimum_over_the_solid_metal_eV": {"r²SCAN+rVV10": 1.35}, "top_over_the_solid_metal_eV": {"r²SCAN+rVV10": 6.12}, "deepest_minimum_over_an_adatom_on_the_perfect_sheet_eV": {"r²SCAN+rVV10": -4.96, "HSE06+rVV10": -5.19, "rev-vdW-DF2": -5.05, "RPBE": -4.73}, "top_over_an_adatom_on_the_perfect_sheet_eV": {"r²SCAN+rVV10": -0.2, "HSE06+rVV10": -0.2, "rev-vdW-DF2": -0.28, "RPBE": -0.25}}, "agreement": {"barrier_from_above": "The 4 functionals span 0.51 eV (11% of r²SCAN+rVV10's value), and agree on the sign.", "binding_energy": "The 4 functionals span 1.13 eV (16% of r²SCAN+rVV10's value), and agree on the sign.", "top_over_the_free_atom": "The 4 functionals span 0.75 eV (34% of r²SCAN+rVV10's value), and agree on the sign."}, "rates": {"about": "log₁₀ of the passages a second of an atom at the upper landing, by Arrhenius's law with an assumed, and not calculated, attempt frequency of 10¹³ per second. It leaves out getting away on the far side, and the atom's leaving by easier ways.", "at_100_C": {"r²SCAN+rVV10": -51.3, "HSE06+rVV10": -54.5, "rev-vdW-DF2": -51.4, "RPBE": -47.6, "spread_in_decades": 6.9}, "at_400_C": {"r²SCAN+rVV10": -22.6, "HSE06+rVV10": -24.4, "rev-vdW-DF2": -22.7, "RPBE": -20.6, "spread_in_decades": 3.8}}, "landing_from_above": {"height_A": 1.85, "nearest_neighbours_A": {"W": [2.51, 2.6, 2.73], "Se": [2.73, 2.85]}, "guest_hirshfeld_moment_muB": 0.14, "guest_bader_charge_e": 0.83, "largest_move_of_a_sheet_atom_A": 0.14, "cell_moment_muB": {"r²SCAN+rVV10": 1.0, "HSE06+rVV10": 1.0, "rev-vdW-DF2": 1.0, "RPBE": 1.0}, "highest_filled_and_lowest_empty_level_from_the_upper_vacuum_eV": {"r²SCAN+rVV10": [-4.51, -4.06], "HSE06+rVV10": [-4.73, -3.93]}}, "landing_from_below": {"height_A": -3.21, "nearest_neighbours_A": {"Se": [2.5, 2.55, 2.55], "W": [3.14]}, "guest_hirshfeld_moment_muB": 2.81, "guest_bader_charge_e": 0.83, "largest_move_of_a_sheet_atom_A": 0.25, "cell_moment_muB": {"r²SCAN+rVV10": 5.0, "HSE06+rVV10": 5.0, "rev-vdW-DF2": 5.0, "RPBE": 5.0}, "highest_filled_and_lowest_empty_level_from_the_upper_vacuum_eV": {"r²SCAN+rVV10": [-4.66, -4.3], "HSE06+rVV10": [-4.91, -4.14]}}, "top_of_the_path": {"height_A": -3.03, "nearest_neighbours_A": {"Se": [2.44, 2.48, 2.52], "W": [2.94]}, "guest_hirshfeld_moment_muB": 2.18, "guest_bader_charge_e": 0.96, "largest_move_of_a_sheet_atom_A": 0.44, "cell_moment_muB": {"r²SCAN+rVV10": 3.0, "HSE06+rVV10": 3.0, "rev-vdW-DF2": 3.0, "RPBE": 3.0}, "highest_filled_and_lowest_empty_level_from_the_upper_vacuum_eV": {"r²SCAN+rVV10": [-4.83, -4.46], "HSE06+rVV10": [-5.02, -4.36]}, "energy_of_bending_the_sheet_alone_eV": 1.02}, "path": {"about": "From above to below, in r²SCAN+rVV10, without the finer mesh. Energies count from the landing from above, and the images' include the smearing's entropy.", "steps": [{"minimum_eV": 0.0, "height_A": 1.85, "nearest_neighbours_A": {"W": [2.51, 2.6, 2.73], "Se": [2.73, 2.85]}}, {"hop": "climbed", "top_eV": 2.16, "images_height_A": [1.85, 1.26, 0.88, 0.45, 0.35, -0.07, -0.46, -0.46, -0.28], "images_eV": [0.0, 0.84, 1.6, 1.68, 2.16, 1.85, 1.41, 0.6, 0.21], "images_cell_moment_muB": [1.0, 1.0, 1.0, 1.0, 1.0, 1.0, 1.0, 1.0, 1.0]}, {"minimum_eV": 0.21, "height_A": -0.28, "nearest_neighbours_A": {"W": [2.49, 3.09, 3.21, 3.23, 3.24, 3.25, 3.36], "Se": [2.53, 2.55, 2.55, 2.62]}}, {"hop": "climbed", "top_eV": 4.74, "images_height_A": [-0.28, -0.77, -0.59, -1.17, -2.22, -3.03, -3.21], "images_eV": [0.21, 0.96, 1.31, 1.94, 3.64, 4.74, 4.66], "images_cell_moment_muB": [1.0, 1.0, 1.0, 1.0, 1.0, 3.0, 5.0]}, {"minimum_eV": 4.66, "height_A": -3.21, "nearest_neighbours_A": {"Se": [2.5, 2.55, 2.55], "W": [3.14]}}], "crosses_this_far_from_the_axis_A": 1.7}, "structures": {"about": "Cartesian positions in Å, from r²SCAN+rVV10, of the guest and of 24 of the sheet's atoms about its way.", "cell": [[14.846, 8.572, 0.0], [-14.846, 8.572, 0.0], [0.0, 0.0, 17.0]], "empty": ["W 2.30 -0.55 -0.15", "Se 3.95 -1.41 1.60", "Se 4.11 -1.41 -1.70", "Se -3.97 1.44 1.63", "Se -4.11 1.45 -1.69", "W -0.72 -0.41 -0.25", "Se 0.80 -1.45 -1.93", "W -2.35 2.32 -0.11", "Se -0.86 1.42 -1.93", "Se -2.41 4.18 1.62", "Se -2.49 4.28 -1.70", "W 0.68 2.27 -0.15", "Se 2.18 1.26 1.59", "Se 2.45 1.41 -1.73", "Se 0.75 4.13 1.60", "Se 0.83 4.26 -1.70", "W -2.40 -3.26 -0.02", "Se -0.74 -4.16 1.63", "Se -0.80 -4.28 -1.69", "W 0.84 -3.19 -0.11", "Se 2.41 -4.18 1.62", "W -4.03 -0.44 -0.02", "Se -2.20 -1.27 1.57", "Se -2.45 -1.41 -1.76"], "landing_from_above": ["Ta 0.66 -1.09 1.60", "W 2.41 -0.51 -0.23", "Se 3.98 -1.44 1.58", "Se 4.19 -1.48 -1.76", "Se -3.95 1.46 1.59", "Se -4.13 1.44 -1.72", "W -0.73 -0.41 -0.37", "Se 0.86 -1.47 -1.99", "W -2.37 2.39 -0.18", "Se -0.85 1.50 -1.99", "Se -2.43 4.20 1.61", "Se -2.50 4.34 -1.74", "W 0.63 2.27 -0.13", "Se 2.10 1.23 1.66", "Se 2.42 1.50 -1.75", "Se 0.72 4.14 1.61", "Se 0.83 4.28 -1.68", "W -2.42 -3.27 -0.02", "Se -0.75 -4.14 1.65", "Se -0.83 -4.29 -1.68", "W 0.85 -3.21 -0.11", "Se 2.45 -4.20 1.62", "W -4.02 -0.45 -0.04", "Se -2.19 -1.27 1.58", "Se -2.54 -1.47 -1.81"], "landing_from_below": ["Ta -0.89 -0.46 -3.49", "W 2.36 -0.54 -0.15", "Se 3.96 -1.41 1.62", "Se 4.15 -1.42 -1.70", "Se -3.98 1.44 1.61", "Se -4.18 1.46 -1.74", "W -0.74 -0.30 -0.36", "Se 0.86 -1.47 -1.94", "W -2.42 2.30 -0.18", "Se -0.87 1.61 -2.09", "Se -2.43 4.14 1.59", "Se -2.52 4.31 -1.71", "W 0.73 2.18 -0.18", "Se 2.22 1.25 1.60", "Se 2.51 1.42 -1.75", "Se 0.75 4.07 1.57", "Se 0.86 4.26 -1.68", "W -2.38 -3.27 -0.04", "Se -0.74 -4.15 1.63", "Se -0.79 -4.31 -1.69", "W 0.84 -3.21 -0.11", "Se 2.41 -4.18 1.63", "W -4.05 -0.41 -0.06", "Se -2.17 -1.22 1.49", "Se -2.55 -1.46 -1.84"], "top_of_the_path": ["Ta -0.85 -0.44 -3.38", "W 2.31 -0.57 -0.15", "Se 3.93 -1.41 1.63", "Se 4.14 -1.41 -1.68", "Se -3.95 1.43 1.60", "Se -4.18 1.47 -1.74", "W -0.76 -0.16 -0.45", "Se 0.92 -1.54 -2.03", "W -2.40 2.29 -0.19", "Se -0.89 1.72 -2.25", "Se -2.43 4.14 1.58", "Se -2.53 4.33 -1.70", "W 0.71 2.18 -0.20", "Se 2.19 1.25 1.58", "Se 2.50 1.40 -1.74", "Se 0.75 4.07 1.56", "Se 0.87 4.27 -1.68", "W -2.38 -3.30 -0.05", "Se -0.73 -4.15 1.61", "Se -0.79 -4.32 -1.70", "W 0.87 -3.23 -0.13", "Se 2.41 -4.18 1.64", "W -4.04 -0.43 -0.07", "Se -2.11 -1.21 1.42", "Se -2.55 -1.47 -1.83"]}, "run_times": ["relaxation with r²SCAN+rVV10 in our DFT code (3 atoms): 8 s on 8 vCPUs (AMD EPYC).", "starting structures, relaxed by the learned potential PET-MAD-S 1.6 (79 atoms): 58 s on 4 vCPUs (AMD EPYC).", "r²SCAN+rVV10 relaxations in our DFT code, with searches for lower electronic states, 25 runs (79 to 80 atoms): 139 to 2,042 s each on 16 vCPUs (AMD EPYC, Intel Xeon).", "a search for resting places and paths, by the learned potential PET-MAD-S 1.6 (80 atoms): 1,227 s on 8 vCPUs (Intel Xeon).", "r²SCAN+rVV10 climbing elastic band in our DFT code, with a search for lower electronic states at its top, 2 runs (80 atoms): 6,847 to 7,135 s each on 16 vCPUs (Intel Xeon).", "single points in our DFT code, with searches for lower electronic states, by r²SCAN+rVV10, rev-vdW-DF2, RPBE, 5 runs (1 to 80 atoms): 84 to 1,263 s each on 16 vCPUs (AMD EPYC, Intel Xeon).", "HSE06+rVV10 single point in our DFT code, started from r²SCAN+rVV10's, with searches for lower electronic states, 3 runs (80 atoms): 43 to 81 s each on one H100.", "single points in our DFT code, with searches for lower electronic states, by r²SCAN+rVV10 (79 atoms): 422 s on 16 vCPUs (Intel Xeon).", "HSE06+rVV10 single point in our DFT code, started from r²SCAN+rVV10's, with searches for lower electronic states, 2 runs (1 to 79 atoms): 16 to 45 s each on one H200.", "r²SCAN+rVV10 relaxation of the solid metal in our DFT code (1 atoms): 20 s on 8 vCPUs (AMD EPYC)."]}